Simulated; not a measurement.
{"formula": "CrTa2O6", "space_group": "P4_2/mnm", "property": "surface energy and band edges", "of": {"face": "(1 1 0)", "termination": "3 O, with Cr2Ta4O6 at 1.34 Å beneath it as cut"}, "method": {"name": "r²SCAN on a slab", "program": "dft", "known_error": "Magnets with a gap are untested, and on ten faces of other crystals ionisation energies were on average 0.8 eV too low in r²SCAN and 0.4 eV off in HSE06, and up to 1.7 and 1.1 too low."}, "notes": ["The slab was started in the crystal's magnetic order, and no other was tried at the face.", "The moments are sizes, for each element's outermost atoms, however deep those lie. Each is within a sphere whose radius is about 0.4 of its atom's shortest bond, so a change in that bond at the face changes the value by that alone.", "The slab's atoms weren't shaken in DFT, so any distortion that orders the orbitals at the face may have been missed. In our tests with a U on six faces whose ions have a choice of orbitals, shaking lowered two surface energies, by 12 and 23%.", "The slab is bare and stoichiometric. A learned potential (PET-OMat) chose its cut and starting positions, from which r²SCAN relaxed it, with its middle held. A reconstruction may have been missed.", "The values leave out spin–orbit coupling.", "The remaining notes are on the crystal's structure and ground state.", "r²SCAN can choose the wrong magnetic order, or give one to a crystal that really has none.", "r²SCAN puts the magnetic metals Cr, Fe and Co too low in energy beside many of their compounds, so this crystal's energy above the hull may be too high."], "caution": "Some of these results are doubtful; see the notes after them.", "structure": {"cell": {"a": 4.711, "c": 9.044}, "sites": [["Cr", "2a", 0, 0, 0], ["Ta", "4e", 0, 0, 0.3376], ["O", "4f", 0.2964, 0.2964, 0], ["O", "8j", 0.3003, 0.3003, 0.3331]], "relaxed_in": "r²SCAN", "starting_structure": "a calculated one from the Materials Project", "slab": {"atoms": 216, "thickness_A": 20.0, "surface_cell": {"a": 9.04, "b": 13.33, "gamma": 90.0}}}, "values": {"surface_energy_J_per_m2": 0.94, "ionisation_energy_eV": 4.54, "electron_affinity_eV": 4.28, "gap_at_face_eV": 0.26, "tensile_surface_stress_averaged_over_directions_N_per_m": 0.8, "outer_atoms_move_out_from_slab_middle_A": {"O": -0.02}, "moment_within_spheres_of_topmost_atoms_μB": {"Cr": {"least": 2.37, "greatest": 2.91}}, "their_moment_within_spheres_in_the_crystal_μB": {"Cr": 2.47}}, "ground_state": {"method": "r²SCAN", "program": "dft", "energy_above_hull_meV_per_atom": 16, "magnetic_order": "antiferromagnetic"}, "notes_on_the_results": {"notes": ["The surface energy isn't converged with thickness, or else the two slabs' spins or orbitals are in different states: a thinner slab gives 1.02 J/m².", "Relaxed in a learned potential, the crystal itself gains a little by distorting, which may have lowered this surface energy by up to 0.05 J/m².", "HSE06 wasn't run on this slab, and so gives no band edges, but it gives the crystal a gap of 0.98 eV.", "The cut breaks 6.6 Ta–O (2.00 Å) and 3.3 Cr–O (1.97 to 1.98 Å) bonds per nm², for the two new faces together.", "In r²SCAN+U (U = 1 eV on Cr) the crystal has a gap of 0.40 eV. Here it's relaxed and cut without the U, which our slabs keep only for closed shells, or for magnets with a clear gap. The slab's d or f electrons may still have settled in other orbitals than the crystal's, which isn't checked directly.", "The remaining notes are on the crystal's structure and ground state.", "The crystal's relaxation began in space group P2_1/c with 18 atoms in the primitive cell, and ended within 0.03 Å of the higher symmetry of space group P4_2/mnm.", "Against the structure on which the magnetic orders were first compared, the lowest one's relaxation strains the crystal by up to 1.3% and shifts atoms by up to 0.04 Å.", "Without a U, the gap in r²SCAN of a compound with moments on an open d shell can be several times too narrow."]}, "run_times": {"this_property": ["The learned potential PET-OMat, first guess at the structure, which DFT may not use (36 atoms): 12 s on 4 vCPUs (AMD EPYC).", "The learned potential PET-OMat, screening and relaxations of candidate slabs, 4 runs: from 81 s (at most 96 atoms, 1 face) to 11 min (at most 200 atoms, 8 faces) on 16 vCPUs (AMD EPYC), summing to 17 min.", "r²SCAN relaxation in a fixed cell, 7 runs (spin-polarised, cell with vacuum): from 2.6 min (72 atoms, 15 k-points, 11 steps) to 20 min (108 atoms, 32 k-points, 10 steps) on 16 vCPUs (AMD EPYC), summing to 63 min.", "r²SCAN single point, 10 runs (spin-polarised): from 31 s (36 atoms, 96 k-points) to 10 min (216 atoms, 12 k-points, cell with vacuum) on 16 vCPUs (AMD EPYC), summing to 32 min.", "r²SCAN single point (108 atoms, 72 k-points, spin-polarised, cell with vacuum): 7.2 min on 32 vCPUs (AMD EPYC).", "r²SCAN single point with band energies, 4 runs (spin-polarised): from 13 s (36 atoms, 45 k-points, bands at 1 k-point) to 19 min (216 atoms, 12 k-points, bands at 12 k-points, cell with vacuum) on 16 vCPUs (AMD EPYC), summing to 25 min.", "r²SCAN single point with band energies (108 atoms, 72 k-points, bands at 22 k-points, spin-polarised, cell with vacuum): 11 min on 32 vCPUs (AMD EPYC).", "HSE06 single point with band energies (36 atoms, 45 k-points, bands at 11 k-points, spin-polarised): 90 s on 32 vCPUs (AMD EPYC).", "PBEsol+U single point (36 atoms, 12 k-points, spin-polarised): 12 s on 4 vCPUs (AMD EPYC).", "HSE06 single point, 3 runs (spin-polarised): from 66 s (36 atoms, 45 k-points) to 19 min (72 atoms, 15 k-points, cell with vacuum) on 16 vCPUs (AMD EPYC), summing to 28 min.", "Together these used 54 vCPU-hours.", "These runs were for 3 cuts of its faces together."]}}